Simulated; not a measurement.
{"formula": "C24H24N4O4Si", "space_group": "P-1", "property": "band gap under pressure", "method": {"name": "r²SCAN+rVV10, from cells of slightly less and more volume with the shape and atoms relaxed, at 0 K", "program": "dft", "known_error": "In our tests of r²SCAN on nine mostly stiff crystals without moments, the gap's dE/d ln V was on average 1.0 eV from the measured one and its dE/dP 7 meV per GPa, though a soft crystal's error per GPa can be many times that."}, "notes": ["Its molecules, chains or layers are only weakly bound to one another, so the modulus, and any slope per GPa, is rough.", "The remaining notes are on the crystal's structure and ground state.", "In a crystal of molecules, the gap in r²SCAN+rVV10 was typically 35 to 45% narrower than by G₀W₀ in our tests."], "caution": "Some of these results are doubtful; see the notes after them.", "values": {"gap_slope_with_pressure_meV_per_GPa": -73.5, "gap_slope_with_log_volume_eV": 0.88, "least_direct_gap_slope_with_log_volume_eV": 0.86, "hydrostatic_bulk_modulus_GPa": 12.0}, "structure": {"cell": {"a": 7.572, "b": 8.728, "c": 8.982, "alpha": 80.79, "beta": 90.78, "gamma": 66.68}, "sites": [["N", "2i", 0.0254, 0.1887, 0.0406], ["N", "2i", 0.2313, 0.9439, 0.8942], ["H", "2i", 0.165, 0.0624, 0.3744], ["H", "2i", 0.1691, 0.3466, 0.3697], ["H", "2i", 0.1906, 0.8766, 0.62], ["H", "2i", 0.2157, 0.4352, 0.6121], ["H", "2i", 0.199, 0.6364, 0.3887], ["H", "2i", 0.2497, 0.2451, 0.8547], ["H", "2i", 0.3216, 0.3534, 0.0946], ["H", "2i", 0.3683, 0.7211, 0.4257], ["H", "2i", 0.3942, 0.1357, 0.1751], ["H", "2i", 0.4482, 0.526, 0.3592], ["H", "2i", 0.4788, 0.2608, 0.2633], ["H", "2i", 0.4589, 0.4154, 0.8908], ["Si", "1a", 0, 0, 0], ["C", "2i", 0.0422, 0.6837, 0.9101], ["C", "2i", 0.1852, 0.1028, 0.4792], ["C", "2i", 0.1896, 0.2614, 0.4766], ["C", "2i", 0.2018, -0.0028, 0.6166], ["C", "2i", 0.2148, 0.3114, 0.6118], ["C", "2i", 0.2259, 0.0484, 0.752], ["C", "2i", 0.2342, 0.2049, 0.7496], ["C", "2i", 0.289, 0.7474, 0.1935], ["C", "2i", 0.3295, 0.6498, 0.3508], ["C", "2i", 0.3895, 0.8056, 0.9406], ["C", "2i", 0.4101, 0.6985, 0.0819], ["C", "2i", 0.4411, 0.24, 0.1529], ["O", "2i", 0.102, 0.5563, 0.8601], ["O", "2i", 0.1343, 0.8876, 0.1727]], "relaxed_in": "r²SCAN+rVV10", "starting_structure": "a measured one from the Crystallography Open Database"}, "ground_state": {"method": "r²SCAN+rVV10", "program": "dft", "energy_above_hull_meV_per_atom": 201, "band_gap_eV": 3.25, "magnetic_order": "none"}, "notes_on_the_results": {"notes": ["With 2% less and more volume (steps of 0.02 in ln V), and the shape and atoms relaxed, the pressure changes by +0.26 and −0.22 GPa, which is a bulk modulus of 12.0 GPa. Each 1% of volume changes a by 0.52%, b by 0.44% and c by 0.20%, and the angles too.", "The r²SCAN+rVV10 gap changes by −18 meV when squeezed and by +17 meV when stretched, so dE/d ln V is 0.88 eV and dE/dP is −73.5 meV per GPa.", "The least direct gap changes by −17 meV when squeezed and by +17 meV when stretched, so its dE/d ln V is 0.86 eV and its dE/dP is −71.6 meV per GPa.", "A slope of under 1 eV in the volume is within the method's error, so even its sign is unsure.", "The remaining notes are on the crystal's structure and ground state.", "Its volume ends 5% smaller than in the measured structure from which it began. The calculation leaves out thermal and zero-point expansion."]}, "run_times": {"this_property": ["r²SCAN+rVV10 relaxation in a fixed cell, 11 runs (57 atoms, 80 k-points): from 51 s (1 step) to 3.0 min (11 steps) on 16 vCPUs (Intel Xeon), summing to 20 min.", "r²SCAN+rVV10 single point with band energies, 3 runs (57 atoms, 3×3×3 k-mesh, bands at 57 k-points): 22 to 29 s each on 16 vCPUs (Intel Xeon), summing to 80 s.", "Together these used 5.7 vCPU-hours."]}}